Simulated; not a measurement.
{"formula": "BaSrCu2Se2F2", "space_group": "P4mm", "property": "point defect", "of": {"defect": "Ba vacancy"}, "method": {"name": "HSE06 supercell at one k-point, with the atoms held where r²SCAN left them after a search in PBEsol, and corrected for its size", "program": "VASP 6.6.1, with our DFT code for the band gap and the permittivities, and pydefect 0.10.1 for the correction"}, "notes": ["Charges from +2 to −2 were calculated, in a supercell of 64 atoms whose images lie 11.7 Å apart. There, at one mean-value k-point, away from Γ, VASP relaxed 13 defect structures with PBEsol, and then, with r²SCAN, the best at each charge that the defect held. A relaxation stops, often at its first step in the second functional, once it is predicted to gain under 4 meV more in the first or 8 meV in the second, and that gain is counted. One that runs out of steps may have up to 50 meV left. The size correction (after Kumagai and Oba) uses a static permittivity of 11.9 to 13.1 by axis.", "At a charge of 0 or above, the vacancy's holes can bond the anions around it in many ways. So further starting structures brought those anions together, or moved one towards the empty site. The most promising new structures, if any, were also relaxed in r²SCAN, and count where it finds them clearly lower. A still lower one isn't ruled out.", "The remaining notes are on the crystal's structure and ground state.", "r²SCAN puts Cu's and Ag's filled d levels too high, so such a compound's gap is typically 0.6 to 1.1 eV too narrow, and can close."], "caution": "Some of these results are doubtful; see the notes after them.", "structure": {"cell": {"a": 4.134, "c": 9.022}, "sites": [["Ba", "1a", 0, 0, 0], ["Sr", "1b", 0.5, 0.5, 0.3323], ["Cu", "2c", 0.5, 0, 0.659], ["Se", "1a", 0, 0, 0.501], ["Se", "1b", 0.5, 0.5, 0.8199], ["F", "2c", 0.5, 0, 0.1803]], "relaxed_in": "r²SCAN", "starting_structure": "a calculated one from the Open Quantum Materials Database"}, "values": {"host_band_gap_eV": 2.53, "stable_charges": null, "transition_levels": [{"charges": "0/-1", "above_valence_band_eV": null, "below_conduction_band_eV": null}, {"charges": "-1/-2", "above_valence_band_eV": null, "below_conduction_band_eV": null}]}, "ground_state": {"method": "r²SCAN", "program": "our DFT code", "energy_above_hull_meV_per_atom": 6, "magnetic_order": "none"}, "notes_on_the_results": {"notes": ["VASP then ran HSE06 on two of the defect's structures and on the perfect cell, with the atoms held. Those are the states that were stable in r²SCAN or might become so, and the hybrid hasn't tested any other charge. The valence-band top is the perfect cell's highest level, moved by r²SCAN's step from its k-point to the true top, and the gap of 2.5 eV is HSE06's by our DFT code.", "As the Fermi level rises through the gap, the defect's charge seems to go from 0 to −1, then −2. (0/−1) isn't settled: at a charge of 0, a further hole may well be held like the one before it, but this method can't show by how much. (−1/−2) isn't settled: at a charge of −1, no state was found that holds its hole, but with a calculated band mass of 1.2 free-electron masses that would be bound too tightly for a hydrogen-like model. It isn't known whether the defect can turn positive.", "Counting from the valence-band top, the study from r²SCAN's energies, in the same gap, has (0/−1) not settled; (−1/−2) not settled. Not all of that study's levels are settled.", "At a charge of −2, its 4 nearest F (at first 2.63 Å away) move about 0.15 Å outwards.", "In HSE06 some of the charge is in a band at a charge of −1, so that state is left out.", "These further numbers aren't settled. A state at a charge of −1 isn't counted, since some of the charge is in a band. If it is counted, then by HSE06's own states, at −1 and −2, (−1/−2) lies 0.38 eV above the valence-band top. The energy of so spread a hole depends on the cell. At its one k-point, the perfect crystal's highest filled level lies 0.06 eV below the valence-band top, and the hole gains up to 0.11 eV by exchange with itself.", "HSE06 often makes so wide a gap too narrow, by a few tenths of an eV or, in the widest, by over 2 eV, so levels may lie further from one edge or both than is given, and one just inside the true gap may be missed."], "on_the_method": {"known_error": "This sort of defect wasn't checked systematically, but donors' levels deeper than 0.1 eV were 0.3 eV from measured ones on average, and anion vacancies' 0.5 eV."}}, "run_times": {"this_property": ["Our DFT code, r²SCAN single point (8 atoms, 64 k-points): 7 s on 4 vCPUs (Intel Xeon).", "Our DFT code, HSE06 single point (8 atoms, 64 k-points): 15 s on 16 vCPUs (AMD EPYC).", "Our DFT code, r²SCAN single point with band energies (8 atoms, 128 k-points, bands at 4 k-points): 12 s on 4 vCPUs (Intel Xeon).", "Our DFT code, r²SCAN DFPT Γ-point phonons, permittivity and Born charges with their ground state (8 atoms, 100 k-points, further k-points of its own for the field's response): 36 s on 16 vCPUs (AMD EPYC).", "pydefect, finite-size charge corrections, 8 runs: 1 to 4 s each on 4 vCPUs, summing to 16 s.", "Its runs, timed or not, include those on the perfect crystal, and the semilocal search for the defect's structures."]}}